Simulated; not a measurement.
{"material": "amorphous SiO₂/largely crystalline HfO₂ with an oxide layer of 75% Al and 25% Sn", "family": "dipole layers between amorphous silica and largely crystalline hafnia", "design": {"dopant": "Sn", "codopant": "Al", "share": 75}, "added_cations_1e14_per_cm2": {"Al": 5.44, "Sn": 1.81}, "method": "Learned potentials made this structure. NEP89 quenched the two films, and PET-MAD relaxed them, and then, with every mass set to 25 u, melted the middle of the stack at 5000 K, held it at 3200 K for 4.5 ps, cooled it to 1400 K in 9 ps and then to 100 K, and relaxed it. r²SCAN at 500 eV (PAW, Γ point, dipole correction) then relaxed it for up to 12 steps, towards 0.12 eV/Å. Atoms tagged 0 stayed where the potentials put them, and those tagged 2 moved as one body. The undoped stacks' and crystalline oxides' values were calculated beforehand in the DFT code, with the same PAW files. A threshold shift is the vacuum step of a blank, which is the same stack with a layer of HfO₂, less this stack's.", "check_against_measurements": "This method missed its check: for six elements, differences between mean shifts were 0.32 V off, where 0.25 was allowed and predicting no change gives 0.44. That supports a large change's direction, and not its size. The other quantities are unchecked. Measured with Al alone, in other stacks: +40 mV for each 10¹⁴/cm² (Suarez-Segovia et al., IEEE Electron Device Letters), and +0.12 V for 0.56 nm of its oxide (Zheng et al., IEEE Transactions on Electron Devices, 2022). No measured shift was compared for Sn.", "limits": "There is no silicon channel, gate metal or fixed charge, and the layer was put at the interface by hand. The potentials have no explicit long-range electrostatics. PET-MAD's energies favour large dipoles more than r²SCAN's do, so it probably exaggerates differences between layers. The slab's free faces can set its gap. The melt's height is fixed by an assumed volume for each oxide, which the added thickness mostly repeats.", "note": "This is one small glass. Its step scatters from glass to glass by 0.6 to 1.2 V, depending on the layer, so only the mean of many is a prediction. A state's shares are as the DFT code divides it among the atoms, and another division would give other shares.", "zero_of_the_shifts": "The blank only adds HfO₂ to HfO₂, which should shift nothing, yet its vacuum step lies 0.26 ± 0.05 V from that of the stack with no layer, for an unknown cause. So the zero of these shifts is unsure by about that much, and those from the blank were mostly more negative than the measured ones. This layer's mean shift is negative from the blank and positive from the stack with no layer, so the calculation doesn't show which way it moves a threshold.", "threshold_shift_of_all_cells_V": {"mean": -0.05, "standard_error": 0.076, "cells": 117, "mean_from_the_stack_with_no_layer": 0.253}, "r2SCAN": {"vacuum_step_hafnia_less_silica_eV": -0.55, "slab_gap_eV": 3.503, "highest_filled_state_shares": {"O": 0.95, "Si": 0.0, "Hf": 0.04, "Sn": 0.0, "Al": 0.0}, "lowest_empty_state_shares": {"O": 0.56, "Si": 0.12, "Hf": 0.03, "Sn": 0.27, "Al": 0.02}, "threshold_shift_V": -1.145, "largest_force_left_eV_per_angstrom": 0.061, "dopants": {"Al": {"effective_coordination_number": 4.59, "oxygen_bond_angstrom": 1.844, "share_of_its_oxygens_on_Si": 0.15, "share_of_its_oxygens_on_Hf": 0.75}, "Sn": {"effective_coordination_number": 5.04, "oxygen_bond_angstrom": 2.037, "share_of_its_oxygens_on_Si": 0.27, "share_of_its_oxygens_on_Hf": 0.55}}, "Si_O_Si_bridges": 44, "oxygens_on_one_Si": 7, "O_O_bonds": 0}, "structure_from_the_learned_potentials": {"cell_angstrom": [10.5, 10.5, 29.0], "elements": "O O O O O Si Si O O O O O O O Si O O Si O O O Si Si Si Si O O Si O O O Si O Si O O O O O O O Si O O O Si O Si O O Si Si O O Si O Si O O Si Si O O O Si O Si O O Si O Si O O O O Hf Hf O Hf Hf O O O O O O O O Hf O O Hf Hf O Hf O Hf Hf O O O Hf O Hf Hf O Hf O Hf O O O O Hf O Hf Hf O Hf O Hf O Hf O O O O O O O O O O O O O O O Hf Hf Hf O O O O O O O O O O O Sn O O O Al Al Sn Al Al Al Al O", "tags": "000100001100000111100001011101001111100100100110101111101101001110011110211212212211111222212122211111211222112122121222111211122212112221212112111111111111111111111", "positions_angstrom": [[8.595, 2.858, 5.385], [7.49, 2.323, 7.695], [4.572, 2.184, 7.979], [4.879, 9.06, 12.327], [8.938, 7.068, 8.636], [7.246, 3.088, 6.286], [4.482, 1.883, 6.39], [7.182, 4.684, 6.568], [8.158, 2.943, 11.964], [4.849, 0.129, 9.568], [0.291, 10.341, 8.049], [3.583, 8.041, 5.933], [9.866, 8.601, 6.343], [5.073, 6.066, 6.497], [10.054, 2.414, 5.987], [10.28, 4.453, 11.671], [2.228, 5.642, 12.15], [4.515, 1.711, 9.496], [5.398, 2.829, 10.345], [5.875, 2.416, 5.706], [7.478, 7.368, 6.534], [3.532, 6.531, 6.537], [8.811, 2.454, 8.617], [3.477, 9.945, 12.228], [6.568, 6.095, 7.071], [8.806, 3.739, 9.545], [3.092, 2.29, 10.124], [3.951, 3.533, 10.813], [2.935, 6.519, 8.057], [4.608, 7.96, 9.982], [10.207, 0.818, 5.649], [3.209, 9.513, 6.52], [4.88, 6.462, 12.369], [9.703, 7.297, 13.364], [0.071, 8.245, 14.38], [3.532, 4.857, 10.004], [9.043, 1.158, 9.536], [2.65, 5.409, 5.723], [6.499, 6.269, 8.692], [6.134, 1.999, 13.252], [4.184, 0.282, 6.145], [2.167, 3.931, 6.264], [1.071, 5.789, 9.838], [8.343, 9.506, 8.162], [10.048, 2.59, 7.597], [7.705, 6.694, 9.721], [2.703, 5.338, 17.446], [9.527, 10.202, 9.059], [8.039, 5.632, 10.9], [0.786, 3.398, 5.561], [5.231, 7.737, 11.479], [4.535, 2.061, 13.137], [9.414, 9.35, 10.48], [2.779, 9.579, 10.785], [0.799, 5.711, 11.45], [2.064, 4.099, 7.898], [3.829, 9.344, 9.569], [2.447, 9.698, 13.395], [1.741, 9.798, 5.925], [8.791, 4.148, 11.101], [8.673, 8.107, 7.367], [3.147, 9.31, 8.123], [0.036, 7.028, 11.999], [10.084, 8.606, 17.966], [8.208, 9.22, 11.584], [3.262, 2.797, 5.859], [2.335, 5.307, 8.969], [7.056, 8.017, 10.788], [7.696, 0.193, 12.022], [7.673, 1.656, 12.887], [8.505, 8.303, 12.874], [0.245, 10.005, 6.459], [4.028, 2.8, 23.549], [5.141, 2.803, 19.921], [5.605, 0.984, 18.184], [1.587, 2.799, 23.609], [9.172, 1.158, 19.464], [2.736, 4.548, 23.184], [9.236, 8.048, 21.595], [1.279, 9.764, 18.257], [0.148, 6.298, 22.085], [9.277, 9.803, 23.545], [5.147, 6.347, 19.979], [10.392, 9.858, 20.008], [2.782, 2.839, 16.626], [5.079, 9.635, 19.96], [4.711, 7.423, 17.693], [9.276, 2.803, 23.547], [6.835, 2.8, 23.602], [2.735, 1.048, 23.182], [6.516, 1.051, 21.784], [5.372, 2.89, 16.381], [7.982, 4.55, 23.176], [3.645, 4.577, 19.554], [1.586, 9.797, 23.608], [0.149, 2.8, 22.079], [9.239, 1.056, 21.591], [1.175, 2.796, 17.841], [4.047, 0.819, 19.496], [7.657, 4.685, 17.886], [3.031, 0.452, 17.68], [1.155, 9.557, 16.146], [2.735, 8.047, 23.185], [0.194, 1.034, 18.025], [10.479, 4.962, 15.581], [5.397, 6.301, 22.075], [6.512, 4.551, 21.785], [7.983, 8.049, 23.177], [2.218, 7.838, 17.923], [6.444, 2.905, 18.222], [3.988, 1.051, 21.597], [2.87, 7.49, 15.021], [6.836, 6.301, 23.6], [4.029, 9.803, 23.554], [8.884, 8.202, 19.477], [3.987, 8.054, 21.598], [3.704, 7.963, 19.509], [7.985, 1.051, 23.174], [1.264, 1.049, 21.793], [0.151, 9.798, 22.078], [10.372, 6.427, 19.71], [9.113, 4.622, 19.421], [10.213, 2.862, 16.078], [5.398, 2.8, 22.076], [5.064, 4.614, 18.053], [7.934, 2.816, 19.642], [10.423, 2.888, 19.881], [1.262, 4.551, 21.798], [1.588, 6.298, 23.615], [4.031, 6.301, 23.551], [7.914, 10.061, 19.255], [6.836, 9.801, 23.603], [2.595, 9.723, 19.781], [2.61, 2.883, 19.31], [9.233, 4.556, 21.592], [3.984, 4.554, 21.595], [9.277, 6.3, 23.556], [7.408, 8.025, 17.799], [1.264, 8.044, 21.796], [7.088, 10.045, 17.266], [5.397, 9.801, 22.079], [6.421, 6.32, 18.352], [4.345, 5.477, 15.43], [6.513, 8.051, 21.786], [0.209, 4.605, 17.947], [7.978, 1.542, 17.322], [4.039, 0.938, 12.098], [5.604, 10.205, 15.963], [4.018, 3.53, 12.467], [3.733, 1.754, 14.462], [9.342, 5.956, 14.189], [7.862, 6.375, 19.773], [2.51, 6.22, 19.796], [4.293, 1.186, 16.259], [8.538, 1.554, 14.216], [8.848, 9.987, 16.088], [1.645, 4.962, 14.691], [10.108, 8.566, 16.192], [3.368, 6.86, 16.657], [3.288, 5.82, 13.774], [1.768, 8.828, 14.686], [4.009, 4.134, 16.555], [9.093, 1.418, 15.879], [1.146, 6.279, 18.305], [0.154, 6.703, 16.593]]}, "structure_after_r2SCAN": {"cell_angstrom": [10.5, 10.5, 29.0], "elements": "O O O O O Si Si O O O O O O O Si O O Si O O O Si Si Si Si O O Si O O O Si O Si O O O O O O O Si O O O Si O Si O O Si Si O O Si O Si O O Si Si O O O Si O Si O O Si O Si O O O O Hf Hf O Hf Hf O O O O O O O O Hf O O Hf Hf O Hf O Hf Hf O O O Hf O Hf Hf O Hf O Hf O O O O Hf O Hf Hf O Hf O Hf O Hf O O O O O O O O O O O O O O O Hf Hf Hf O O O O O O O O O O O Sn O O O Al Al Sn Al Al Al Al O", "tags": "000100001100000111100001011101001111100100100110101111101101001110011110211212212211111222212122211111211222112122121222111211122212112221212112111111111111111111111", "positions_angstrom": [[8.595, 2.858, 5.385], [7.49, 2.323, 7.695], [4.572, 2.184, 7.979], [5.024, 9.102, 12.262], [8.938, 7.068, 8.636], [7.246, 3.088, 6.286], [4.482, 1.883, 6.39], [7.182, 4.684, 6.568], [8.291, 2.985, 11.88], [4.99, 0.146, 9.472], [0.291, 10.341, 8.049], [3.583, 8.041, 5.933], [9.866, 8.601, 6.343], [5.073, 6.066, 6.497], [10.054, 2.414, 5.987], [10.37, 4.552, 11.659], [2.318, 5.873, 12.077], [4.609, 1.722, 9.494], [5.493, 2.9, 10.254], [5.875, 2.416, 5.706], [7.478, 7.368, 6.534], [3.532, 6.531, 6.537], [8.811, 2.454, 8.617], [3.694, 10.08, 12.138], [6.568, 6.095, 7.071], [8.892, 3.774, 9.502], [3.189, 2.287, 10.145], [4.045, 3.565, 10.765], [2.935, 6.519, 8.057], [4.714, 8.013, 9.905], [10.207, 0.818, 5.649], [3.209, 9.513, 6.52], [5.033, 6.502, 12.23], [9.868, 7.464, 13.341], [0.313, 8.45, 14.246], [3.54, 4.867, 9.985], [9.023, 1.153, 9.525], [2.65, 5.409, 5.723], [6.499, 6.269, 8.692], [6.338, 2.156, 13.261], [4.184, 0.282, 6.145], [2.167, 3.931, 6.264], [1.074, 5.833, 9.8], [8.343, 9.506, 8.162], [10.048, 2.59, 7.597], [7.723, 6.694, 9.709], [3.183, 5.652, 17.305], [9.527, 10.202, 9.059], [8.086, 5.649, 10.876], [0.786, 3.398, 5.561], [5.377, 7.802, 11.385], [4.75, 2.163, 13.064], [9.458, 9.362, 10.476], [2.94, 9.704, 10.733], [0.869, 5.831, 11.424], [2.064, 4.099, 7.898], [3.938, 9.388, 9.508], [2.625, 9.946, 13.271], [1.741, 9.798, 5.925], [8.905, 4.206, 11.055], [8.673, 8.107, 7.367], [3.147, 9.31, 8.123], [0.072, 7.148, 11.916], [10.527, 8.884, 17.841], [8.284, 9.29, 11.608], [3.262, 2.797, 5.859], [2.335, 5.307, 8.969], [7.117, 8.035, 10.789], [7.788, 0.265, 12.026], [7.849, 1.748, 12.862], [8.594, 8.399, 12.9], [0.245, 10.005, 6.459], [4.538, 3.13, 23.343], [5.637, 3.149, 19.714], [6.018, 1.32, 17.985], [2.097, 3.129, 23.403], [9.635, 1.462, 19.279], [3.246, 4.878, 22.978], [9.746, 8.378, 21.389], [1.722, 10.048, 18.086], [0.658, 6.628, 21.879], [9.787, 10.133, 23.339], [5.646, 6.667, 19.761], [10.872, 10.194, 19.815], [3.234, 3.161, 16.464], [5.566, 9.96, 19.728], [5.175, 7.716, 17.465], [9.786, 3.133, 23.342], [7.345, 3.13, 23.396], [3.245, 1.378, 22.977], [7.026, 1.381, 21.578], [5.806, 3.173, 16.148], [8.492, 4.88, 22.97], [4.13, 4.903, 19.356], [2.096, 10.127, 23.402], [0.659, 3.13, 21.873], [9.749, 1.387, 21.385], [1.643, 3.055, 17.68], [4.482, 1.137, 19.316], [8.156, 4.992, 17.651], [3.429, 0.773, 17.512], [1.497, 9.792, 15.984], [3.245, 8.377, 22.979], [0.634, 1.312, 17.825], [10.784, 5.189, 15.53], [5.907, 6.631, 21.869], [7.022, 4.881, 21.579], [8.493, 8.379, 22.971], [2.681, 8.138, 17.726], [6.916, 3.22, 18.016], [4.498, 1.381, 21.391], [3.17, 7.707, 14.834], [7.346, 6.631, 23.395], [4.539, 10.133, 23.349], [9.32, 8.509, 19.323], [4.497, 8.384, 21.392], [4.188, 8.279, 19.307], [8.495, 1.381, 22.969], [1.774, 1.379, 21.587], [0.661, 10.128, 21.872], [10.866, 6.711, 19.527], [9.59, 4.929, 19.228], [10.589, 3.095, 15.922], [5.908, 3.13, 21.87], [5.552, 4.917, 17.827], [8.411, 3.14, 19.431], [10.912, 3.185, 19.668], [1.772, 4.881, 21.592], [2.098, 6.628, 23.41], [4.541, 6.631, 23.346], [8.37, 10.37, 19.099], [7.346, 10.131, 23.397], [3.068, 10.018, 19.602], [3.098, 3.19, 19.134], [9.743, 4.886, 21.386], [4.494, 4.884, 21.389], [9.787, 6.63, 23.35], [7.866, 8.332, 17.624], [1.774, 8.375, 21.59], [7.486, 10.329, 17.134], [5.907, 10.131, 21.873], [6.901, 6.618, 18.132], [4.695, 5.741, 15.215], [7.023, 8.381, 21.58], [0.689, 4.878, 17.749], [8.395, 1.815, 17.161], [4.386, 1.02, 11.985], [6.014, 10.473, 15.815], [4.17, 3.608, 12.404], [3.935, 1.792, 14.358], [9.556, 6.148, 14.204], [8.34, 6.66, 19.564], [3.003, 6.551, 19.632], [4.725, 1.468, 16.117], [8.81, 1.698, 14.118], [9.242, 10.242, 15.977], [1.926, 5.148, 14.593], [10.457, 8.811, 16.087], [3.813, 7.148, 16.457], [3.506, 5.998, 13.637], [2.03, 9.017, 14.541], [4.465, 4.428, 16.381], [9.498, 1.641, 15.735], [1.625, 6.582, 18.128], [0.552, 6.979, 16.464]]}, "run_times": ["melt and quench of 2 cells with the learned potential PET-MAD, 64 runs (165 atoms): 2,051 to 6,573 s each on 4 vCPUs (AMD EPYC, Intel Xeon).", "r²SCAN relaxation, 127 runs (165 atoms): 98 to 1,062 s each on 16 vCPUs (AMD EPYC, Intel Xeon).", "HSE06 single point, 3 runs (165 atoms): 389 to 684 s each on 16 vCPUs (AMD EPYC)."]}